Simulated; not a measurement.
{"material": "Bi(0001) on AlF₃(01−12) (rhombohedral trifluoride structure)", "family": "metal films on oxides and halides", "design": {"metal": "Bi(0001)", "substrate": "AlF3(01-12)"}, "interface": "Bi(0001) on AlF₃(01−12) (rhombohedral trifluoride structure)", "metal_structure": "α-arsenic", "model": "A clean film on a clean face, at 0 K. It is strained to a common cell with at least six of its atoms to a layer, and never to a smaller one or a multiple of that, even where the two lattices match, so it usually meets the face at many different sites. The work of adhesion is the work to part them, or twice the metal's surface energy if that is less. The contact angle follows from it by the Young–Dupré equation.", "method": "r²SCAN+rVV10 with PAW at 450 eV, in the DFT code. The learned potential PET-MAD searched for the face's reconstruction and the film's placing, and DFT relaxed the lowest that it found, with the ceramic's lower half held and the film's outer layers rigid. There is no dipole correction. Each material's crystal and surface energy, and an insulator's band edges, were calculated once beforehand, and aren't among this design's timed runs.", "check_against_measurements": {"summary": "The work of adhesion was compared with published wetting, mostly read at second hand (Harding 1970, Ogino 1973, Li 1992, Gladkikh 2015, and others). Nearly all is of liquid drops, whose works were divided by 0.78, the median ratio of the liquids' measured tensions to the calculated surface energies. On 46 pairs, changes were 0.73 J/m² off, against 0.84 for predicting none, but changes of substrate alone were no better than predicting none, and Fe, Co and Ni on silica came out about 1 J/m² too low. So the least change is supported only for a change of metal. A single contact angle, fitted to all pairs, does better, at 0.60. Pairs that reacted in the laboratory were left out, though some are allowed here, such as Ti on MgO. The angle was not scored, and the height and the barrier are unchecked. Three pairs that were found later, on Y₂O₃ and BaTiO₃, were missed by 0.4 to 0.6 J/m², and leave those figures nearly as they are. Only 16 of the listed crystals were compared, so the rest are unchecked, as are films of Sb, Bi and compounds.", "properties": {"work of adhesion": {"bar": "missed, with an error in a change of 0.73 J/m² where at most 0.45 was allowed, and 73% of signs right where 80% were needed", "least_change_taken_as_resolved": "0.8 J/m²"}}, "failed": {"a work of adhesion's change between two substrates": "an error in a change of 0.68 J/m², against a bar of 0.45 and 0.60 for predicting no change"}}, "warnings": ["This face is polar, so half of its outermost plane was moved to the slab's other side. A real one may be compensated otherwise.", "To fit the cell, the film is strained by over 7% in one direction, far more than a thick film would hold. The work to part is that strained film's, while the metal's surface energy, which sets the contact angle and caps the work of adhesion, is the unstrained one.", "There is no spin–orbit coupling, which weakens the bonds of metallic bismuth, and lowers the conduction edge of a compound of lead or bismuth."], "work_of_adhesion_J_per_m2": 0.23, "work_to_part_J_per_m2": 0.23, "work_to_part_before_sides_relax_J_per_m2": 0.33, "work_to_part_by_PET_MAD_J_per_m2": 0.24, "given_back_as_sides_relax_J_per_m2": {"film": 0.05, "ceramic": 0.05}, "contact_angle_degrees": 105, "metal_surface_energy_J_per_m2": 0.31, "ceramic_surface_energy_mean_of_both_faces_J_per_m2": 1.2, "first_layer_above_highest_ceramic_atom_angstrom": 2.07, "first_layer_to_nearest_ceramic_atom": {"Bi–F": {"least_angstrom": 2.76, "mean_angstrom": 2.99, "film_atoms": 7, "film_atoms_near_the_least": 5, "near_means_within_angstrom": 0.35}, "Bi–Al": {"least_angstrom": 3.31, "mean_angstrom": 4.09, "film_atoms": 7, "film_atoms_near_the_least": 1, "near_means_within_angstrom": 0.35}}, "in_the_top_angstrom_of_a_cell_of_the_bare_face": "1 F", "area_angstrom2": 120.1, "film_principal_strains": [0.075, -0.0983], "angle_as_laid_between_film_shortest_in_plane_bond_and_face_shortest_repeat_degrees": 0.0, "k_mesh": [5, 1, 1], "electron_barrier_with_HSE06_edges_eV": 2.11, "ceramic_HSE06_gap_on_its_mesh_eV": 10.71, "barrier_range_over_the_middle_atoms_eV": 1.43, "barrier_definition": "The bulk's HSE06 conduction edge, lined up on the electrostatic potential at the slab's middle atoms, less the slab's r²SCAN+rVV10 Fermi level. The range is the span of those atoms' line-ups. That span is between single sites of a thin, relaxed slab, and isn't the mean's error. In 173 test designs the innermost atoms alone moved the mean by at most about 0.25 eV.", "bulk_HSE06_and_r2SCAN_edges_seconds_on_16_CPUs": 45, "crystals": ["AlF₃ is indexed in R-3c, with a = 4.802 Å, c = 12.491 Å, as DFT relaxed it. It started from the Crystallography Open Database's entry 1000467, which PET-MAD relaxed first.", "Bi is indexed in R-3m, with a = 4.521 Å, c = 12.034 Å, as DFT relaxed it. It started from the Crystallography Open Database's entry 9009658, which PET-MAD relaxed first."], "structure_relaxed_by_PET_MAD": {"cell_angstrom": [[4.802, 0.0, 0.0], [0.0, 25.011, 0.0], [0.0, 0.0, 34.103]], "elements": ["F", "F", "F", "F", "F", "F", "F", "F", "F", "F", "F", "F", "F", "F", "F", "Al", "Al", "Al", "Al", "Al", "Al", "Al", "Al", "Al", "Al", "F", "F", "F", "F", "F", "F", "F", "F", "F", "F", "F", "F", "F", "F", "F", "F", "F", "F", "F", "F", "F", "F", "F", "F", "F", "F", "F", "F", "F", "F", "Al", "Al", "Al", "Al", "Al", "Al", "Al", "Al", "Al", "Al", "F", "F", "F", "F", "F", "F", "F", "F", "F", "F", "F", "F", "F", "F", "F", "F", "F", "F", "F", "F", "F", "F", "F", "F", "F", "F", "F", "F", "F", "F", "Al", "Al", "Al", "Al", "Al", "Al", "Al", "Al", "Al", "Al", "F", "F", "F", "F", "F", "F", "F", "F", "F", "F", "F", "F", "F", "F", "F", "Bi", "Bi", "Bi", "Bi", "Bi", "Bi", "Bi", "Bi", "Bi", "Bi", "Bi", "Bi", "Bi", "Bi", "Bi", "Bi", "Bi", "Bi", "Bi", "Bi", "Bi", "Bi", "Bi", "Bi", "Bi", "Bi", "Bi", "Bi", "Bi", "Bi", "Bi", "Bi", "Bi", "Bi", "Bi", "Bi", "Bi", "Bi", "Bi", "Bi", "Bi", "Bi"], "positions_angstrom": [[2.884, 2.199, 5.5], [2.884, 7.201, 5.5], [2.884, 12.204, 5.5], [2.884, 17.206, 5.5], [2.884, 22.208, 5.5], [1.29, 0.629, 6.813], [1.29, 5.631, 6.813], [1.29, 10.633, 6.813], [1.29, 15.635, 6.813], [1.29, 20.638, 6.813], [0.893, 3.173, 6.856], [0.893, 8.175, 6.856], [0.893, 13.177, 6.856], [0.893, 18.179, 6.856], [0.893, 23.182, 6.856], [0.002, 4.584, 7.382], [0.002, 9.586, 7.382], [0.002, 14.588, 7.382], [0.002, 19.59, 7.382], [0.002, 24.593, 7.382], [2.368, 2.1, 7.082], [2.368, 7.102, 7.082], [2.368, 12.104, 7.082], [2.368, 17.106, 7.082], [2.368, 22.108, 7.082], [3.357, 3.596, 7.564], [3.357, 8.598, 7.564], [3.357, 13.6, 7.564], [3.357, 18.602, 7.564], [3.357, 23.604, 7.564], [3.769, 0.99, 7.54], [3.769, 5.992, 7.54], [3.769, 10.994, 7.54], [3.769, 15.996, 7.54], [3.769, 20.999, 7.54], [1.941, 2.004, 8.924], [1.941, 7.006, 8.924], [1.941, 12.009, 8.924], [1.941, 17.011, 8.924], [1.941, 22.013, 8.924], [0.547, 4.514, 9.027], [0.547, 9.516, 9.027], [0.547, 14.518, 9.027], [0.547, 19.52, 9.027], [0.547, 24.523, 9.027], [3.844, 2.928, 10.357], [3.844, 7.931, 10.357], [3.844, 12.933, 10.357], [3.844, 17.935, 10.357], [3.844, 22.937, 10.357], [3.358, 0.427, 10.357], [3.358, 5.43, 10.357], [3.358, 10.432, 10.357], [3.358, 15.434, 10.357], [3.358, 20.436, 10.357], [2.401, 1.911, 10.707], [2.401, 6.913, 10.707], [2.401, 11.916, 10.707], [2.401, 16.918, 10.707], [2.401, 21.92, 10.707], [0.0, 4.412, 10.707], [0.0, 9.414, 10.707], [0.0, 14.417, 10.707], [0.0, 19.419, 10.707], [0.0, 24.421, 10.707], [1.438, 3.376, 11.111], [1.438, 8.379, 11.111], [1.44, 13.381, 11.111], [1.44, 18.383, 11.11], [1.438, 23.386, 11.111], [0.972, 0.887, 11.112], [0.97, 5.89, 11.112], [0.971, 10.893, 11.111], [0.972, 15.895, 11.111], [0.971, 20.896, 11.112], [4.333, 4.305, 12.532], [4.335, 9.331, 12.53], [4.338, 14.32, 12.534], [4.336, 19.307, 12.53], [4.319, 24.328, 12.521], [2.977, 1.811, 12.407], [2.981, 6.803, 12.399], [2.976, 11.797, 12.408], [2.978, 16.818, 12.41], [2.99, 21.822, 12.399], [1.384, 0.306, 13.907], [1.377, 5.302, 13.933], [1.384, 10.308, 13.985], [1.392, 15.321, 13.928], [1.39, 20.321, 13.893], [0.949, 2.703, 13.938], [0.933, 7.699, 13.862], [0.966, 12.711, 13.895], [0.976, 17.724, 13.952], [0.95, 22.715, 13.856], [4.751, 4.217, 14.34], [4.752, 9.199, 14.33], [4.779, 14.214, 14.339], [4.773, 19.239, 14.33], [4.765, 24.216, 14.308], [2.414, 1.724, 14.029], [2.397, 6.728, 14.015], [2.422, 11.726, 14.036], [2.432, 16.735, 14.039], [2.411, 21.744, 14.018], [3.281, 3.135, 14.615], [3.256, 8.148, 14.586], [3.3, 13.14, 14.61], [3.319, 18.139, 14.629], [3.284, 23.155, 14.606], [3.7, 0.685, 14.657], [3.688, 5.703, 14.637], [3.709, 10.693, 14.669], [3.708, 15.692, 14.667], [3.695, 20.709, 14.632], [0.403, 4.15, 15.972], [0.413, 9.028, 15.954], [0.468, 14.115, 15.962], [0.461, 19.22, 15.956], [0.493, 24.091, 15.918], [5.892, 35.544, 18.602], [3.828, 31.916, 18.575], [6.597, 28.354, 18.633], [4.475, 24.818, 18.68], [7.225, 21.213, 18.554], [5.128, 17.569, 18.547], [3.125, 39.074, 18.608], [3.41, 36.594, 20.256], [6.147, 33.026, 20.18], [4.119, 29.453, 20.25], [6.802, 25.884, 20.318], [4.742, 22.264, 20.205], [7.452, 18.692, 20.144], [5.444, 40.14, 20.251], [6.148, 37.403, 22.979], [4.091, 33.83, 22.979], [6.834, 30.257, 22.979], [4.777, 26.684, 22.979], [7.52, 23.111, 22.979], [5.463, 19.538, 22.979], [3.405, 15.965, 22.979], [6.377, 35.021, 24.592], [4.319, 31.448, 24.592], [7.063, 27.875, 24.592], [5.005, 24.302, 24.592], [7.749, 20.729, 24.592], [5.691, 17.156, 24.592], [3.633, 38.594, 24.592], [3.862, 36.212, 26.99], [6.606, 32.639, 26.99], [4.548, 29.066, 26.99], [7.292, 25.493, 26.99], [5.234, 21.92, 26.99], [7.978, 18.347, 26.99], [5.92, 39.785, 26.99], [6.148, 37.403, 28.603], [4.091, 33.83, 28.603], [6.834, 30.257, 28.603], [4.777, 26.684, 28.603], [7.52, 23.111, 28.603], [5.463, 19.538, 28.603], [3.405, 15.965, 28.603]]}, "structure_relaxed_by_DFT": {"cell_angstrom": [[4.802, 0.0, 0.0], [0.0, 25.011, 0.0], [0.0, 0.0, 34.103]], "elements": ["F", "F", "F", "F", "F", "F", "F", "F", "F", "F", "F", "F", "F", "F", "F", "Al", "Al", "Al", "Al", "Al", "Al", "Al", "Al", "Al", "Al", "F", "F", "F", "F", "F", "F", "F", "F", "F", "F", "F", "F", "F", "F", "F", "F", "F", "F", "F", "F", "F", "F", "F", "F", "F", "F", "F", "F", "F", "F", "Al", "Al", "Al", "Al", "Al", "Al", "Al", "Al", "Al", "Al", "F", "F", "F", "F", "F", "F", "F", "F", "F", "F", "F", "F", "F", "F", "F", "F", "F", "F", "F", "F", "F", "F", "F", "F", "F", "F", "F", "F", "F", "F", "Al", "Al", "Al", "Al", "Al", "Al", "Al", "Al", "Al", "Al", "F", "F", "F", "F", "F", "F", "F", "F", "F", "F", "F", "F", "F", "F", "F", "Bi", "Bi", "Bi", "Bi", "Bi", "Bi", "Bi", "Bi", "Bi", "Bi", "Bi", "Bi", "Bi", "Bi", "Bi", "Bi", "Bi", "Bi", "Bi", "Bi", "Bi", "Bi", "Bi", "Bi", "Bi", "Bi", "Bi", "Bi", "Bi", "Bi", "Bi", "Bi", "Bi", "Bi", "Bi", "Bi", "Bi", "Bi", "Bi", "Bi", "Bi", "Bi"], "positions_angstrom": [[2.884, 2.199, 5.5], [2.884, 7.201, 5.5], [2.884, 12.204, 5.5], [2.884, 17.206, 5.5], [2.884, 22.208, 5.5], [1.29, 0.629, 6.813], [1.29, 5.631, 6.813], [1.29, 10.633, 6.813], [1.29, 15.635, 6.813], [1.29, 20.638, 6.813], [0.893, 3.173, 6.856], [0.893, 8.175, 6.856], [0.893, 13.177, 6.856], [0.893, 18.179, 6.856], [0.893, 23.182, 6.856], [0.002, 4.584, 7.382], [0.002, 9.586, 7.382], [0.002, 14.588, 7.382], [0.002, 19.59, 7.382], [0.002, 24.593, 7.382], [2.368, 2.1, 7.082], [2.368, 7.102, 7.082], [2.368, 12.104, 7.082], [2.368, 17.106, 7.082], [2.368, 22.108, 7.082], [3.357, 3.596, 7.564], [3.357, 8.598, 7.564], [3.357, 13.6, 7.564], [3.357, 18.602, 7.564], [3.357, 23.604, 7.564], [3.769, 0.99, 7.54], [3.769, 5.992, 7.54], [3.769, 10.994, 7.54], [3.769, 15.996, 7.54], [3.769, 20.999, 7.54], [1.941, 2.004, 8.924], [1.941, 7.006, 8.924], [1.941, 12.009, 8.924], [1.941, 17.011, 8.924], [1.941, 22.013, 8.924], [0.547, 4.514, 9.027], [0.547, 9.516, 9.027], [0.547, 14.518, 9.027], [0.547, 19.52, 9.027], [0.547, 24.523, 9.027], [3.844, 2.928, 10.357], [3.844, 7.931, 10.357], [3.844, 12.933, 10.357], [3.844, 17.935, 10.357], [3.844, 22.937, 10.357], [3.358, 0.427, 10.357], [3.358, 5.43, 10.357], [3.358, 10.432, 10.357], [3.358, 15.434, 10.357], [3.358, 20.436, 10.357], [2.401, 1.911, 10.707], [2.401, 6.913, 10.707], [2.401, 11.916, 10.707], [2.401, 16.918, 10.707], [2.401, 21.92, 10.707], [0.0, 4.412, 10.707], [0.0, 9.414, 10.707], [0.0, 14.417, 10.707], [0.0, 19.419, 10.707], [0.0, 24.421, 10.707], [1.448, 3.391, 11.065], [1.444, 8.388, 11.066], [1.446, 13.386, 11.066], [1.449, 18.386, 11.061], [1.442, 23.404, 11.049], [0.963, 0.906, 11.061], [0.961, 5.901, 11.066], [0.964, 10.899, 11.065], [0.965, 15.898, 11.065], [0.957, 20.903, 11.051], [4.352, 4.298, 12.484], [4.337, 9.334, 12.479], [4.354, 14.317, 12.49], [4.358, 19.271, 12.462], [4.34, 24.35, 12.466], [2.947, 1.829, 12.397], [2.948, 6.81, 12.38], [2.935, 11.788, 12.403], [2.939, 16.807, 12.403], [2.902, 21.843, 12.41], [1.403, 0.321, 13.821], [1.382, 5.303, 13.857], [1.378, 10.296, 13.931], [1.402, 15.316, 13.887], [1.456, 20.264, 13.795], [0.975, 2.725, 13.943], [0.916, 7.695, 13.785], [0.965, 12.708, 13.835], [0.982, 17.722, 13.917], [0.951, 22.706, 13.781], [4.766, 4.231, 14.312], [4.75, 9.192, 14.29], [4.799, 14.21, 14.318], [4.815, 19.252, 14.262], [4.807, 24.2, 14.255], [2.432, 1.721, 14.055], [2.379, 6.735, 14.02], [2.409, 11.723, 14.066], [2.435, 16.738, 14.071], [2.403, 21.735, 14.133], [3.319, 3.15, 14.56], [3.236, 8.177, 14.508], [3.315, 13.143, 14.555], [3.347, 18.156, 14.566], [3.32, 23.204, 14.528], [3.743, 0.684, 14.604], [3.699, 5.711, 14.539], [3.721, 10.68, 14.614], [3.732, 15.678, 14.612], [3.819, 20.731, 14.449], [0.403, 4.254, 15.93], [0.415, 8.95, 15.884], [0.525, 14.068, 15.907], [0.452, 19.292, 15.89], [0.626, 24.076, 15.818], [6.108, 35.626, 18.093], [3.856, 31.841, 18.002], [6.74, 28.183, 18.177], [4.47, 24.973, 18.251], [7.071, 21.294, 17.406], [5.291, 17.289, 17.82], [3.189, 39.083, 18.233], [3.638, 36.548, 19.8], [6.211, 32.997, 19.569], [4.275, 29.386, 19.709], [6.85, 25.78, 19.974], [4.627, 22.128, 19.167], [7.596, 18.793, 19.092], [5.568, 40.13, 19.864], [6.098, 37.47, 22.283], [4.04, 33.897, 22.283], [6.784, 30.324, 22.283], [4.726, 26.751, 22.283], [7.47, 23.178, 22.283], [5.412, 19.605, 22.283], [3.354, 16.032, 22.283], [6.326, 35.088, 23.896], [4.268, 31.515, 23.896], [7.012, 27.942, 23.896], [4.954, 24.369, 23.896], [7.698, 20.796, 23.896], [5.64, 17.223, 23.896], [3.582, 38.661, 23.896], [3.811, 36.279, 26.294], [6.555, 32.706, 26.294], [4.497, 29.133, 26.294], [7.241, 25.56, 26.294], [5.183, 21.987, 26.294], [7.927, 18.414, 26.294], [5.869, 39.852, 26.294], [6.098, 37.47, 27.907], [4.04, 33.897, 27.907], [6.784, 30.324, 27.907], [4.726, 26.751, 27.907], [7.47, 23.178, 27.907], [5.412, 19.605, 27.907], [3.354, 16.032, 27.907]]}, "run_times": ["search of a film's placings with PET-MAD (162 atoms): 92 s on 16 vCPUs (AMD EPYC).", "r²SCAN+rVV10 relaxation of a slab, 5 runs (42 to 162 atoms): 83 to 941 s each on 16 vCPUs (AMD EPYC).", "r²SCAN+rVV10 levels of a slab (162 atoms): 77 s on 16 vCPUs (AMD EPYC)."]}